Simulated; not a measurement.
{"molecule": "C2F3Cl", "what": "The cross section and rate for the ionisation of chlorotrifluoroethylene by electrons, with its polarisability, in the gas", "formula": "C2ClF3", "smiles": "FC(F)=C(F)Cl", "about": "Each species is calculated as one molecule in vacuum, in its lowest form found. Molecules are chosen to fill series, and some have never been made.", "series": ["The ions of the trifluorovinyl compounds C2F3X, in the gas"], "method": {"structure": "The lowest form found of the neutral, a singlet, from starts that the learned potential OrbMol-v2 proposed. It was relaxed in ωB97X-D3(BJ), in PySCF.", "cross_section": "The binary-encounter-Bethe (BEB) model of Kim and Rudd (Phys. Rev. A 50, 3954), a formula with no fitted constant, on the binding and kinetic energies of Hartree–Fock orbitals from PySCF 2.15.1. Those are in def2-TZVP. The level with the largest share (98%) of the orbital that ωB97X-D3(BJ)'s ion lacks is moved to ωB97M-V's vertical ionisation energy, as is any that lies above that, and the others keep Hartree–Fock's energies, which are often too deep. The rates depend strongly on those levels, so they're rougher than the peak. It's the total over all the ions that a collision gives, but leaves out excitation followed by autoionisation. Orbitals of like energies are listed together. Atoms beyond Ne have that basis uncontracted, and SBKJC core potentials, after Huo and Kim (Chem. Phys. Lett. 319, 576). Ionisation from those cores is left out.", "on_G₀W₀'s_levels": "The same sum, on ωB97X-D3(BJ)'s orbitals in that basis, with their binding energies from PySCF's G₀W₀ (density-fitted, by analytic continuation), and with no level moved. Each estimates a band of the photoelectron spectrum, without spin–orbit coupling, though beyond about 20 eV a real band often breaks up into satellites. Levels that DFT puts deeper than 40 eV only keep DFT's energies, and are marked so. A level's make-up is Löwdin's, in the free atoms' orbitals.", "dipole_and_polarisability": "ωB97M-V without its VV10 term, in PySCF, with all electrons in x2c-TZVPPall and diffuse functions. The polarisability is the electronic part alone, from the dipole in small static fields."}, "checks_against_measurements": ["On 13 measured peak cross sections of main-group molecules (etchants, CO2 and halides of Si, Ga, Ge and Sn), BEB on Hartree–Fock's levels is off by a mean of 1.54 Å² (20.6%), and it misses the limits that were set beforehand (20% in values, 50% in their differences, and 85% of those with the right sign). Its mean signed error is -9.8%, and its largest is 3.71 Å². Its differences between related molecules are 38% off, and 10 of the 11 that are clearly not zero have the right sign. On those 13, BEB on G₀W₀'s levels is off by 22.7%, and misses the limits too. On 7 more (alcohols, oxides of nitrogen and C2H2), which are too few to judge, the two are off by 12.5% and 20.6%, or 16.1% and 19.5% with a rough value for SiMe4.", "The rates, and the cross sections away from the peak, aren't checked.", "On 240 measured photoelectron bands up to 20 eV, of 50 small closed-shell molecules with no metal (matched in order), G₀W₀ is off by a mean of 0.24 eV (1.6%) and at most 1.0 eV, which passes the limit of 3% that was set beforehand. On 58 measured first bands of closed shells, many with heavy atoms, G₀W₀ is off by a mean of 0.15 eV (1.3%) and at most 0.5 eV, which passes the limit of 3% that was set beforehand. Radicals' aren't checked.", "On 16 measured polarisabilities (of hydrides, halides, three metallocenes and OsO4), ωB97M-V is off by a mean of 0.31 Å³ (3.6%), which passes the limit of 6% that was set beforehand, as do its trends. Its mean signed error is -2.2%, and its largest is 0.93 Å³. Its differences between related molecules are 11% off, and 23 of the 23 that are clearly not zero have the right sign."], "vertical_ionisation_energy_eV": {"ωB97M-V": 9.96, "PBE0-D3(BJ)": 9.91, "r²SCAN-D4": 9.7, "B2GP-PLYP-D3(BJ)": 10.05, "CCSD(T)": 10.23}, "Hartree–Fock_orbitals_[binding_eV,kinetic_eV,electrons]": [[10.6, 46.6, 2, "moved to the ionisation energy"], [13.7, 27.4, 2], [14.7, 31.8, 2], [16.7, 55.7, 2], [18.7, 91.9, 2], [19.4, 79.4, 2], [19.4, 88.4, 2], [20.0, 77.7, 4], [21.6, 69.5, 2], [22.5, 73.3, 4], [24.5, 75.4, 2], [29.0, 51.3, 2], [32.7, 28.4, 2], [45.4, 102.8, 4], [47.0, 95.6, 2], [311.0, 436.1, 4], [717.4, 1013.4, 6]], "BEB_cross_section_Å²": {"10 eV": 0.00411, "12 eV": 0.219, "15 eV": 0.628, "20 eV": 1.72, "30 eV": 4.23, "50 eV": 7.03, "70 eV": 8.11, "100 eV": 8.48, "200 eV": 7.46, "500 eV": 4.77, "1000 eV": 3.0}, "its_peak": {"eV": 100, "Å²": 8.48}, "BEB_rate_coefficient_for_Maxwellian_electrons_m³_per_s": {"kT = 2 eV": {"value": 1.1e-16, "with_the_methods'_highest_and_lowest_ionisation_energies": [9.8e-17, 1.3e-16]}, "kT = 3 eV": {"value": 9.6e-16, "with_the_methods'_highest_and_lowest_ionisation_energies": [8.8e-16, 1e-15]}, "kT = 5 eV": {"value": 6.9e-15, "with_the_methods'_highest_and_lowest_ionisation_energies": [6.6e-15, 7.2e-15]}, "kT = 10 eV": {"value": 4.2e-14, "with_the_methods'_highest_and_lowest_ionisation_energies": [4.1e-14, 4.3e-14]}}, "on_G₀W₀'s_levels": {"G₀W₀_levels_[binding_eV,kinetic_eV,electrons,make-up]": [[10.2, 53.3, 2, "48% C 2p, 24% F 2p"], [13.0, 30.1, 2, "92% Cl 3p"], [13.7, 36.8, 2, "70% Cl 3p"], [15.2, 71.2, 2, "62% F 2p, 24% Cl 3p"], [16.3, 92.1, 2, "97% F 2p"], [16.9, 87.3, 4, "96% F 2p"], [17.4, 76.5, 2, "83% F 2p"], [18.0, 59.6, 2, "49% F 2p, 26% Cl 3p"], [19.0, 63.0, 2, "64% F 2p, 33% C 2p"], [20.2, 70.2, 2, "63% F 2p"], [20.6, 76.3, 2, "70% F 2p"], [22.0, 78.4, 2, "64% F 2p"], [25.4, 54.6, 2, "32% C 2p, 26% C 2s"], [28.0, 27.4, 2, "55% Cl 3s"], [39.1, 102.8, 4, "78% F 2s"], [40.6, 94.5, 2, "72% F 2s"], [284.4, 435.6, 4, "99% C 1s", "DFT's"], [675.4, 1012.8, 6, "100% F 1s", "DFT's"]], "BEB_cross_section_Å²": {"12 eV": 0.17, "15 eV": 0.664, "20 eV": 2.09, "30 eV": 5.07, "50 eV": 8.2, "70 eV": 9.34, "100 eV": 9.68, "200 eV": 8.44, "500 eV": 5.36, "1000 eV": 3.36}, "its_peak": {"eV": 97, "Å²": 9.69}, "BEB_rate_coefficient_for_Maxwellian_electrons_m³_per_s": {"kT = 2 eV": 1.1e-16, "kT = 3 eV": 1e-15, "kT = 5 eV": 7.9e-15, "kT = 10 eV": 5e-14}, "agreement": "Its first level, at 10.16 eV, is 2% above ωB97M-V's vertical ionisation energy. Its peak is 14% above that on Hartree–Fock's levels, and its rate at kT = 3 eV is 7% above theirs."}, "in_ωB97M-V": {"dipole_moment_D": 0.48, "mean_polarisability_Å³": 6.34}, "atoms_in_ωB97X-D3(BJ)_Å": "F 0.000 0.000 0.000; C -0.795 0.361 0.982; F -0.135 0.638 2.086; C -2.112 0.439 0.879; F -2.849 0.811 1.924; Cl -2.975 0.092 -0.542", "run_times": ["ωB97X-D3(BJ) relaxations of a neutral species, with its vibrations, and its single points in four functionals and with spin–orbit coupling, and its ions at that structure, its Hartree–Fock orbitals and its dipole in small fields, in PySCF (6 atoms): 446 s on 4 vCPUs (AMD EPYC).", "ωB97X-D3(BJ) single points of a neutral and its cation, with the neutral's Hartree–Fock orbitals and G0W0 levels, in PySCF (6 atoms): 45 s on 4 vCPUs (AMD EPYC)."]}